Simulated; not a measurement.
{"formula": "Ba3In2O6", "space_group": "I4/mmm", "property": "Seebeck coefficient against doping and temperature", "of": {"carriers": "holes"}, "method": {"name": "Boltzmann equation at a constant relaxation time, on r²SCAN's bands with spin–orbit coupling", "program": "The DFT code and BoltzTraP2 26.3.1", "known_error": "In our only tests with gaps over 1 eV in r²SCAN, on three oxides and TiCoSb, whose gaps reach 2.2 eV, it fell short of all 14 measured coefficients, typically by a third. Our checks add no k-points between the lines that a note describes, so a value can occasionally be off by several times what they show, above all where many bands cross near an edge, as in a supercell."}, "notes": ["Each mass is that of one parabolic band with as many holes and the same conductivity or Seebeck coefficient.", "While one sign of carrier conducts, the coefficient depends on how the relaxation time changes with energy, and not on its length. The second set of values has scattering in proportion to the density of states, which in doped crystals missed measurements by more, nearly always falling short, and sometimes had the wrong sign.", "Doping only moves the Fermi level in the static crystal's bands, which is crude at 10²¹ per cm³. Phonon drag and polarons are left out, and whether the crystal can be so doped or so heated isn't calculated.", "The remaining notes are on the crystal's structure and ground state.", "The gap of an oxide of Zn, Cd, In or tetravalent Sn in r²SCAN is often half the real one."], "caution": "Some of these results are doubtful; see the notes after them.", "structure": {"cell": {"a": 4.203, "c": 21.652}, "sites": [["Ba", "2a", 0, 0, 0], ["Ba", "4e", 0, 0, 0.1831], ["In", "4e", 0, 0, 0.3977], ["O", "4e", 0, 0, 0.3016], ["O", "8g", 0, 0.5, 0.084]], "relaxed_in": "r²SCAN", "starting_structure": "a measured one from the Crystallography Open Database"}, "values": {"net_doping_per_cm3": [1e+18, 1e+19, 1e+20, 1e+21], "seebeck_coefficient_microvolt_per_K": {"300 K": [576, 378, 187, 53], "600 K": [664, 466, 272, 117], "900 K": [728, 533, 338, 167]}, "seebeck_coefficient_with_scattering_by_density_of_states_microvolt_per_K": {"300 K": [534, 337, 152, 2], "600 K": [611, 413, 218, 43], "900 K": [637, 462, 265, 84]}, "seebeck_coefficient_by_axis_microvolt_per_K": {"a": {"300 K": [576, 378, 187, 53], "600 K": [664, 466, 272, 116], "900 K": [728, 533, 337, 166]}, "c": {"300 K": [null, null, null, null], "600 K": [null, null, null, null], "900 K": [787, 898, 699, 473]}}, "conductivity_over_relaxation_time_1e18_per_ohm_m_s": {"300 K": [0.028, 0.28, 2.7, 20], "600 K": [0.024, 0.24, 2.3, 19], "900 K": [0.02, 0.2, 2.0, 17]}, "conductivity_over_relaxation_time_by_axis_1e18_per_ohm_m_s": {"a": {"300 K": [0.042, 0.42, 4.1, 30], "600 K": [0.036, 0.36, 3.5, 28], "900 K": [0.03, 0.3, 2.9, 25]}, "c": {"300 K": [null, null, null, null], "600 K": [null, null, null, null], "900 K": [5.5e-05, 0.00048, 0.005, 0.079]}}, "undoped_seebeck_coefficient_microvolt_per_K": {"900 K": -385}, "undoped_seebeck_coefficient_with_scattering_by_density_of_states_microvolt_per_K": {"900 K": -748}, "undoped_seebeck_coefficient_by_axis_microvolt_per_K": {"a": {"900 K": -354}, "c": {"900 K": -793}}, "undoped_conductivity_over_relaxation_time_1e18_per_ohm_m_s": {"900 K": 0.0017}, "undoped_conductivity_over_relaxation_time_by_axis_1e18_per_ohm_m_s": {"a": {"900 K": 0.0024}, "c": {"900 K": 0.00036}}, "undoped_carriers_of_each_sign_per_cm3": {"900 K": 2.1e+16}, "fermi_level_below_the_valence_band_top_eV": {"300 K": [-0.11, -0.05, 0.02, 0.17], "600 K": [-0.28, -0.16, -0.04, 0.14], "900 K": [-0.48, -0.3, -0.12, 0.1]}, "conductivity_mass_in_electron_masses": {"300 K": [1.0, 1.0, 1.0, 1.4], "600 K": [1.2, 1.2, 1.2, 1.5], "900 K": [1.4, 1.4, 1.4, 1.7]}, "seebeck_mass_in_electron_masses": {"300 K": [1.9, 1.9, 1.9, 1.8], "600 K": [1.9, 1.9, 1.9, 2.2], "900 K": [2.1, 2.1, 2.1, 2.4]}, "highest_power_factor_over_relaxation_time_1e10_W_per_m_K2_s": {"300 K": 9.7, "600 K": 25, "900 K": 47}, "doping_at_that_power_factor_per_cm3": {"300 K": 1e+20, "600 K": 1e+21, "900 K": 1e+21}, "seebeck_coefficient_at_that_power_factor_microvolt_per_K": {"300 K": 158, "600 K": 117, "900 K": 167}, "gap_of_these_bands_eV": 1.36}, "ground_state": {"method": "r²SCAN", "program": "dft", "energy_above_hull_meV_per_atom": 0, "magnetic_order": "none"}, "notes_on_the_results": {"notes": ["The bands have a gap of 1.36 eV, against a gap of 1.36 eV without spin–orbit coupling.", "Within 0.3 eV of their top, the valence bands have maxima at the zone-boundary point k = (0.5, 0.5, 0) (one valley), at the zone-boundary point k = (0.5, 0.5, 0.5) (one valley, 0.03 eV lower), at the zone-boundary point k = (0.5, 0.5, 0.5) (one valley, 0.18 eV lower) and at the zone-boundary point k = (0.5, 0.5, 0) (one valley, 0.25 eV lower). Here k is in the reciprocal axes of the conventional cell. Valleys with a barrier of under 15 meV between them count as one. Where two bands cross, the interpolation can make the crossing look like a valley.", "The sums count the calculated bands' states within 1.2 eV of the band edges, with BoltzTraP2's limit on the Fermi function's argument (fd._FD_XMAX) set to 60. For the second set, our script finds the mean squared velocity at each energy in bins of 0.005 meV, on up to eight randomly shifted k-meshes.", "BoltzTraP2 interpolated the bands from 272 k-points that symmetry leaves distinct, and misses further points near the edges by about 2 meV. The crystal's lattice planes lie up to 10.8 Å apart, so each k-point near a band edge was put on a line of 12 across the zone, at right angles to those planes. As a check, the sums were repeated with lines of half as many, and with a Fourier series that is smoother from one line to the next, each time with other random shifts. That changes the given tables of Seebeck coefficients and conductivities by 4% or less, with a coefficient's size taken as at least 86 μV/K and at most 500. Any that it changes by over 5%, or doesn't give, is null, as is an axis's coefficient wherever its conductivity is. So is any mass or power factor that rests on one, or itself changes by over 10%, or whose best doping isn't settled.", "At 900 K and light doping, the undoped crystal's own electrons and holes shrink the second set's values. Those values then hang on the gap.", "The undoped values hang on the gap, and the coefficient above all on the assumption that electrons and holes have the same relaxation time. At 900 K they hold only for a perfect crystal, since a real one's defects can outnumber so few carriers. At 300 and 600 K so few carriers cross the gap that they aren't given.", "The values without an axis are for grains of all orientations side by side. It can conduct under 5% as well along c as it does at best, so the coefficient there is of little use, and a few carriers of the other sign can set it.", "The highest power factor is sought among the dopings of 10¹⁷ to 10²¹ per cm³ that give the coefficient the carriers' own sign, and leave the Fermi level within 0.5 eV of the gap. At 600 and 900 K it is still rising at one of those limits."]}, "run_times": {"this_property": ["r²SCAN+SOC single point with band energies, 3 runs (11 atoms, 64 k-points): from 16 s (bands at 30 k-points) to 34 s (bands at 50 k-points) on 16 vCPUs, summing to 78 s.", "r²SCAN+SOC single point with band energies (11 atoms, 64 k-points, bands at 154 k-points): 5.1 min on 4 vCPUs (Intel Xeon).", "BoltzTraP2, band interpolation and Boltzmann transport, 3 runs (11 atoms, 11 bands): from 18 s (183 irreducible k-points) to 19 s (272 irreducible k-points) on 4 vCPUs (AMD EPYC), summing to 55 s.", "BoltzTraP2, band interpolation and search for valleys (11 atoms, 11 bands, 124 irreducible k-points): 2 s on 4 vCPUs (Intel Xeon).", "Together these used 45 vCPU-minutes."]}}